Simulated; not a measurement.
{"defect": "interstitial H", "place": "2.9 Å into the In₀.₅Al₀.₅As from interface 1, the (001) interface of In₀.₅Ga₀.₅As under In₀.₅Al₀.₅As", "stack": "In₀.₅Al₀.₅As on In₀.₅Ga₀.₅As(001)", "series": ["interstitial H in a stack of In₀.₅Al₀.₅As on In₀.₅Ga₀.₅As(001), by its depth at interface 1, the (001) interface of In₀.₅Ga₀.₅As under In₀.₅Al₀.₅As"], "model": "The clean cell has 192 atoms and is 11.8 × 11.8 Å in the plane. It repeats 19 Å of In₀.₅Ga₀.₅As and 16 Å of In₀.₅Al₀.₅As, with no vacuum. The cell is a coherent (001) superlattice of 19 Å of In₀.₅Ga₀.₅As and 16 Å of In₀.₅Al₀.₅As, with InP's r²SCAN lattice constant in the plane (a = 5.907 Å). The In₀.₅Ga₀.₅As is stretched by 0.3%. The In₀.₅Al₀.₅As is stretched by 0.3%. An alloy is ordered, so that each site's four neighbours have their sublattice's mean composition, and its band edges differ somewhat from a random one's. It was built from the ideal lattices, and r²SCAN relaxed its atoms and its period.", "method": "Plane-wave PAW DFT in our DFT code, with waves that fade out about a cutoff of 510 eV and end at 561, the one k-point (¼, ¼, ¼) and 0.01 eV of Gaussian smearing. The meta-GGA r²SCAN and the screened hybrid HSE06 each relaxed all the atoms, at a fixed lattice. The learned potential PET-MAD, which knows no charge, relaxed 72 starts near this site and proposed 30 forms. Rough neutral single points, and then the relaxed states' orbitals, suggested which charges could be stable with the Fermi level between about -0.2 and 1.2 eV on HSE06's scale below. No charge past ±4 was tried, nor past ±2 in a cell that differs from the clean one only by an O atom or an added H. r²SCAN relaxed the likeliest forms, and some that were built by rule, with the charge +1, 0 or −1. In each charge that it held, it also relaxed any new form among the lowest two that another learned potential found from those forms and 32 or more distortions. That search had two rounds, whose starts and forms are counted together, repeats included. The second had more and other distortions, and handed up to twice as many forms to r²SCAN. HSE06 relaxed the lowest of them and further starts, with the charge +1, 0 or −1. Each charge's lowest state was then solved again, in every functional, with a free spin and a search for lower electronic states. A charge counts only if it stays at the defect. Its periodic images are removed by this study's own solution of Komsa and Pasquarello's model, with a Gaussian charge and a fitted dipole between layers of calculated permittivity, lined up at the far atoms. As a check, HSE06 relaxed each state again in a cell of twice the area, without that search. A layer's band edges are calculated apart, in the same functional on a k-mesh, and lined up by the potential at its inner atoms. They are the bulk material's, and lack a thin layer's confinement, though a monolayer's are those of the lone sheet. A crystal's have r²SCAN's shift from spin–orbit coupling, which nothing else has, and a glass's lie in the tails of its bands. No energy has vibrations or temperature.", "known_errors": "Against 10 measured levels of dangling bonds at Si and SiC under SiO₂, HSE06 was 0.58 eV off on average (28% of the gap). That failed our check, as it did no better between like cases than predicting no change. On Si its +1/0 levels were on average 0.31 eV too low (28%), and its 0/−1 levels 0.13 eV too high (12%). On SiC those of a C adatom over a second-layer C, which may not be the measured centre, were 2.01 eV too high (62%). Against 46 measured levels of main-group defects in bulk crystals, placed in the middle of such stacks' channels, HSE06 gave a value for 43, and was 0.13 eV off on average (7% of the gap). That missed our marks, but beat predicting no change between like cases. Against 24 measured levels of transition metals placed likewise, HSE06 was 0.18 eV off on average (13% of the gap). That passed our check. Against 7 measured valence offsets of heterojunctions, HSE06 was 0.12 eV off on average (23% of their size). That missed our marks, but beat predicting no change between like cases. HSE06's isotropic hyperfine couplings were a median of 22% from 9 measured ones. That missed our marks, but beat predicting no change between like cases. This stack's HSE06 barrier for holes from In₀.₅Ga₀.₅As into In₀.₅Al₀.₅As, as a mean over its interfaces, is 0.00 eV (1%) over the median of 2 laboratories' measurements. A 4×4 k-mesh moved r²SCAN's formation energies of seven defects by up to 0.03 eV (about 1%) in a stack on Si that is 12 Å wide, and a Si vacancy's by 0.18 eV (about 5%) in one of 11 Å. The search for forms had one round unless the method says two, and it can miss a lower one, above all in a glass. After one round, a harder search put some charge over 0.1 eV lower in r²SCAN in 18 of 70 random defects, by 0.55 eV on average (19% of those formation energies) and up to 1.3. After two, a third round did so in 8 of 50 others, by 0.47 eV on average (23% of those formation energies) and up to 1.0. A state with fewer than two unpaired electrons had our DFT code's light search for lower electronic states, and its standard one lowered none of 180 such states. In 139 defects, VASP's r²SCAN levels on the same structures differed by 0.02 eV on average (0.8% of the first layer's HSE06 gap).", "notes": ["In charge −1 it lies 0.5 Å into the In₀.₅Ga₀.₅As from interface 1, the (001) interface of In₀.₅Ga₀.₅As under In₀.₅Al₀.₅As.", "At a level outside the gap of In₀.₅Ga₀.₅As, one of the two charges would in time give its carrier to those bands. It stays at the defect here, since this thin cell's gap is wider or its own atoms hold it."], "conventions": "Edges, levels and orbitals count from each functional's own valence edge of In₀.₅Ga₀.₅As, where that layer comes nearest to the defect. A formation energy has the Fermi level there, and exchanges atoms with H₂ molecules. Atoms keep their numbers in the clean stack. The near atoms' places count from the defect's centre, with z across the layers. Each is at its periodic image nearest that, so a bond may cross the cell's edge. An IAO charge is an atom's charge in our DFT code's intrinsic atomic orbitals. A distortion includes any shift of whole layers against each other, which so small a cell can exaggerate.", "band_edges_eV": {"HSE06": {"In₀.₅Ga₀.₅As": {"valence": 0.0, "conduction": 0.51}, "In₀.₅Al₀.₅As": {"valence": -0.22, "conduction": 1.11}}, "HISS": {"In₀.₅Ga₀.₅As": {"valence": 0.0, "conduction": 0.83}, "In₀.₅Al₀.₅As": {"valence": -0.24, "conduction": 1.47}}, "TASK": {"In₀.₅Ga₀.₅As": {"valence": 0.0, "conduction": 0.82}, "In₀.₅Al₀.₅As": {"valence": -0.26, "conduction": 1.62}}, "r²SCAN": {"In₀.₅Ga₀.₅As": {"valence": 0.0, "conduction": 0.19}, "In₀.₅Al₀.₅As": {"valence": -0.22, "conduction": 0.85}}, "G₀W₀ from HSE06, in the bulk crystal, on HSE06's scale, with no like correction to the defect's levels": {"known_error": "G₀W₀'s edges aren't shown to be better than the hybrids'. It has no vertex terms or vibrations, its gap of Si is 1.41 eV, or 26% over the 1.12 measured at room temperature, and a start from r²SCAN made seven crystals' gaps 6 to 15% narrower.", "In₀.₅Ga₀.₅As": {"valence": -0.54, "conduction": 0.13}, "In₀.₅Al₀.₅As": {"valence": -0.81, "conduction": 0.78}}}, "lowest held charges as the Fermi level rises through the gap of In₀.₅Ga₀.₅As": {"HSE06": ["+1"], "HISS": ["+1", "−1"], "TASK": ["+1", "−1"], "r²SCAN": ["+1"]}, "charge_transition_levels": [{"charges": "+1/0", "eV": {"HSE06": 1.17, "HISS": 1.31, "TASK": 1.22, "r²SCAN": 0.91}, "against In₀.₅Ga₀.₅As": {"over the conduction edge": ["HSE06", "HISS", "TASK", "r²SCAN"]}, "in_HSE06": {"both_charges_can_be_the_lowest": false, "mass_weighted_distortion_angstrom_root_u": 10.0, "note": "The two charges differ in their bonds, so the distortion and any relaxation energy include that rebonding, which may have a barrier.", "from the edges of In₀.₅Ga₀.₅As, eV": {"over_valence": 1.17, "under_conduction": -0.65}, "from the edges of In₀.₅Al₀.₅As, eV": {"over_valence": 1.39, "under_conduction": -0.06}, "at the fixed atoms of charge 0": {"vertical_level_eV": 0.56, "relaxation_energy_eV": 0.61}, "eV in a cell of twice the area": 1.19}}, {"charges": "+1/−1", "eV": {"HSE06": 0.59, "HISS": 0.78, "TASK": 0.51, "r²SCAN": 0.37}, "against In₀.₅Ga₀.₅As": {"over the conduction edge": ["HSE06", "r²SCAN"], "in the gap": ["HISS", "TASK"]}, "in_HSE06": {"both_charges_can_be_the_lowest": true, "mass_weighted_distortion_angstrom_root_u": 10.0, "note": "The two charges differ in their bonds, so the distortion and any relaxation energy include that rebonding, which may have a barrier.", "from the edges of In₀.₅Ga₀.₅As, eV": {"over_valence": 0.59, "under_conduction": -0.08}, "from the edges of In₀.₅Al₀.₅As, eV": {"over_valence": 0.82, "under_conduction": 0.52}, "eV in a cell of twice the area": 0.6}}, {"charges": "0/−1", "eV": {"HSE06": 0.02, "HISS": 0.24, "TASK": -0.21, "r²SCAN": -0.17}, "against In₀.₅Ga₀.₅As": {"in the gap": ["HSE06", "HISS"], "under the valence edge": ["TASK", "r²SCAN"]}, "in_HSE06": {"both_charges_can_be_the_lowest": false, "mass_weighted_distortion_angstrom_root_u": 10.1, "note": "The two charges differ in their bonds, so the distortion and any relaxation energy include that rebonding, which may have a barrier.", "from the edges of In₀.₅Ga₀.₅As, eV": {"over_valence": 0.02, "under_conduction": 0.49}, "from the edges of In₀.₅Al₀.₅As, eV": {"over_valence": 0.24, "under_conduction": 1.09}, "eV in a cell of twice the area": 0.01}}], "U = E(q+1) + E(q−1) − 2E(q), in eV, by q": {"0": {"HSE06": -1.15, "HISS": -1.07, "TASK": -1.43, "r²SCAN": -1.08}}, "charge_states": [{"charge": "+1", "formation_energy_eV": {"HSE06": 0.73, "HISS": 0.6, "r²SCAN": 0.92}, "in_HSE06": {"net_spin_moment_mu_B": 0, "atoms": [{"atom": "H193", "bonds_angstrom": {"As117": 1.526, "In123": 2.091}, "bond_angles_degrees": [156.6], "iao_charge": -0.04}, {"atom": "As117", "bonds_angstrom": {"H193": 1.526, "Al126": 2.503, "Al109": 2.507, "In108": 2.667}, "bond_angles_degrees": [97.6, 98.3, 110.4, 113.0, 114.4, 119.9], "iao_charge": -0.08, "iao_charge_in_the_clean_stack": -0.29}, {"atom": "In123", "bonds_angstrom": {"H193": 2.091, "As131": 2.568, "As115": 2.568, "As133": 2.592}, "bond_angles_degrees": [81.8, 104.1, 104.9, 115.8, 119.0, 121.0], "iao_charge": 0.36, "iao_charge_in_the_clean_stack": 0.25}], "new_bonds_angstrom": {"As117–H193": 1.53, "In123–H193": 2.09}, "broken_bonds_angstrom": {"As117–In123": 3.54}, "largest_move_of_a_host_atom_angstrom": {"within 5 Å": 0.6, "beyond": 0.08}, "included_correction_for_periodic_images_eV": 0.04, "near_atoms_angstrom": {"As117": [0.32, -0.61, -0.89], "Al126": [-0.92, 0.8, 0.77], "H193": [0.96, -1.58, 0.1], "As134": [0.53, 2.19, 2.22], "As129": [-2.18, -0.75, 2.22], "In108": [2.2, 0.75, -2.21], "As114": [-2.22, 2.23, -0.73], "Al109": [-0.93, -2.28, -2.29], "In123": [2.51, -2.56, 1.1], "As102": [0.53, 2.17, -3.65], "In124": [2.13, 3.67, 0.77], "In140": [2.1, 0.73, 3.74], "Al110": [-0.83, 3.67, -2.21], "As113": [-2.19, -3.71, -0.72], "As97": [-2.23, -0.74, -3.69], "As116": [3.74, 2.21, -0.7], "As133": [0.52, -3.76, 2.25], "As131": [3.8, -0.69, 2.29], "As115": [3.79, -3.77, -0.77]}}, "change of HSE06's formation energy in a cell of twice the area, eV": 0.02, "higher_forms_without_the_electronic_search": {"HSE06": [{"eV_higher": 0.08, "net_spin_moment_mu_B": 0, "new_bonds_angstrom": {"As117–H193": 1.54}, "broken_bonds_angstrom": {"As117–Al126": 3.47}}], "r²SCAN": [{"eV_higher": 0.05, "net_spin_moment_mu_B": 0, "new_bonds_angstrom": {"In123–H193": 2.05, "As133–H193": 1.53}, "broken_bonds_angstrom": {"In123–As133": 3.53}}, {"eV_higher": 0.1, "net_spin_moment_mu_B": 0, "new_bonds_angstrom": {"Al109–H193": 1.91, "As117–H193": 1.55}, "broken_bonds_angstrom": {"Al109–As117": 3.45}}]}}, {"charge": "0", "formation_energy_eV": {"HSE06": 1.89, "HISS": 1.91, "r²SCAN": 1.83}, "in_HSE06": {"net_spin_moment_mu_B": 1, "atoms": [{"atom": "H193", "bonds_angstrom": {"Al126": 1.675, "As117": 1.806}, "bond_angles_degrees": [173.2], "iao_charge": -0.13}, {"atom": "As117", "bonds_angstrom": {"H193": 1.806, "Al109": 2.425, "In123": 2.587, "In108": 2.593}, "bond_angles_degrees": [93.9, 96.6, 106.6, 112.7, 119.7, 120.0], "iao_charge": -0.17, "iao_charge_in_the_clean_stack": -0.29}, {"atom": "Al126", "bonds_angstrom": {"H193": 1.675, "As134": 2.445, "As114": 2.458, "As129": 2.469}, "bond_angles_degrees": [101.6, 102.4, 106.4, 113.2, 113.6, 117.4], "iao_charge": 0.32, "iao_charge_in_the_clean_stack": 0.34}], "new_bonds_angstrom": {"As117–H193": 1.81, "Al126–H193": 1.68}, "broken_bonds_angstrom": {"As117–Al126": 3.47}, "largest_move_of_a_host_atom_angstrom": {"within 5 Å": 0.63, "beyond": 0.14}, "hirshfeld_spins": {"As117": 0.39, "Al126": 0.16, "H193": 0.08}, "hyperfine_couplings_MHz": [{"atom": "As117", "isotope": "As-75", "isotropic": 424.9, "principal_values": [281.8, 286.1, 706.9]}, {"atom": "Al126", "isotope": "Al-27", "isotropic": 333.9, "principal_values": [309.4, 309.7, 382.5]}, {"atom": "As101", "isotope": "As-75", "isotropic": 105.8, "principal_values": [102.3, 104.3, 110.7]}, {"atom": "H193", "isotope": "H-1", "isotropic": 62.6, "principal_values": [45.1, 45.2, 97.6]}], "localised_orbitals": [{"eV": 0.64, "spin": "up", "filling": 1.0, "share_on_the_near_atoms": 0.74, "largest_shares": {"As117": 0.33, "H193": 0.17, "Al126": 0.09}}], "included_correction_for_periodic_images_eV": 0.0, "near_atoms_angstrom": {"H193": [0.0, 0.0, 0.0], "Al126": [-0.97, 0.95, 0.97], "As117": [0.87, -1.15, -1.08], "As114": [-2.22, 2.26, -0.7], "In108": [2.23, 0.72, -2.27], "As129": [-2.23, -0.72, 2.28], "In123": [2.22, -2.34, 0.78], "As134": [0.54, 2.31, 2.34], "Al109": [-0.82, -2.37, -2.31], "As102": [0.53, 2.17, -3.63], "As97": [-2.17, -0.77, -3.64], "In124": [2.12, 3.69, 0.77], "In140": [2.11, 0.73, 3.72], "Al110": [-0.82, 3.67, -2.18], "As133": [0.52, -3.7, 2.23], "As113": [-2.18, -3.7, -0.72], "As116": [3.72, 2.2, -0.71]}}, "change of HSE06's formation energy in a cell of twice the area, eV": 0.05, "higher_forms_without_the_electronic_search": {"HSE06": [{"eV_higher": 0.1, "net_spin_moment_mu_B": 1, "new_bonds_angstrom": {"As113–H193": 1.6}}, {"eV_higher": 0.14, "net_spin_moment_mu_B": 1, "new_bonds_angstrom": {"As117–H193": 1.51}, "broken_bonds_angstrom": {"As117–In123": 3.95}}], "r²SCAN": [{"eV_higher": 0.09, "net_spin_moment_mu_B": 1, "new_bonds_angstrom": {"Al109–H193": 1.67, "As117–H193": 1.83}, "broken_bonds_angstrom": {"Al109–As117": 3.46}}, {"eV_higher": 0.13, "net_spin_moment_mu_B": 1, "new_bonds_angstrom": {"As113–H193": 1.6}}, {"eV_higher": 0.17, "net_spin_moment_mu_B": 1, "new_bonds_angstrom": {"As117–H193": 1.64, "In123–H193": 1.89}, "broken_bonds_angstrom": {"As117–In123": 3.53}}]}}, {"charge": "−1", "formation_energy_eV": {"HSE06": 1.92, "HISS": 2.15, "r²SCAN": 1.66}, "in_HSE06": {"net_spin_moment_mu_B": 0, "atoms": [{"atom": "H193", "bonds_angstrom": {"Al109": 1.678}, "iao_charge": -0.25}, {"atom": "Al109", "bonds_angstrom": {"H193": 1.678, "As97": 2.463, "As117": 2.486, "As101": 2.49}, "bond_angles_degrees": [85.7, 86.2, 87.1, 116.1, 117.6, 125.1], "iao_charge": 0.32, "iao_charge_in_the_clean_stack": 0.33}, {"atom": "As113", "bonds_angstrom": {"Al125": 2.473, "In121": 2.614, "In105": 2.618}, "bond_angles_degrees": [99.2, 102.6, 104.1], "iao_charge": -0.31, "iao_charge_in_the_clean_stack": -0.29}], "new_bonds_angstrom": {"Al109–H193": 1.68}, "broken_bonds_angstrom": {"Al109–As113": 2.85}, "largest_move_of_a_host_atom_angstrom": {"within 5 Å": 0.62, "beyond": 0.12}, "included_correction_for_periodic_images_eV": 0.04, "near_atoms_angstrom": {"As117": [0.54, -0.73, -0.56], "Al126": [-0.84, 0.74, 0.82], "In108": [2.08, 0.66, -2.14], "As114": [-2.18, 2.19, -0.68], "Al109": [-0.44, -1.89, -2.52], "As134": [0.54, 2.21, 2.26], "In123": [2.14, -2.25, 0.81], "As129": [-2.2, -0.76, 2.25], "H193": [0.61, -0.98, -3.45], "As113": [-2.01, -3.57, -0.83], "As102": [0.52, 2.17, -3.62], "In124": [2.14, 3.65, 0.77], "In140": [2.13, 0.71, 3.71], "Al110": [-0.83, 3.66, -2.17], "As97": [-2.28, -0.71, -3.67], "As116": [3.73, 2.19, -0.72], "As133": [0.52, -3.74, 2.24], "In121": [-3.69, -2.29, 0.71], "Al125": [-0.86, -5.14, 0.7], "As101": [0.55, -3.87, -3.67], "In105": [-3.69, -5.13, -2.09]}}, "change of HSE06's formation energy in a cell of twice the area, eV": 0.03, "higher_forms_without_the_electronic_search": {"r²SCAN": [{"eV_higher": 1.21, "net_spin_moment_mu_B": 0, "new_bonds_angstrom": {"As113–H193": 1.61}}, {"eV_higher": 1.5, "net_spin_moment_mu_B": 0, "new_bonds_angstrom": {"As113–H193": 1.51, "In121–Al128": 3.01, "In121–In138": 3.1, "In121–Al143": 3.02}, "broken_bonds_angstrom": {"As113–In121": 4.21}}]}}], "agreement_of_the_functionals": {"formation_energies_of_one_sign": "3 of 3"}, "run_times": ["r²SCAN relaxation in our DFT code (192 atoms): 98 s on 16 vCPUs (AMD EPYC).", "search of the defect's forms with the learned potential PET-MAD, 2 runs (193 atoms): 129 to 221 s each on 16 vCPUs (AMD EPYC, Intel Xeon).", "r²SCAN single point with a search for lower states in our DFT code (192 atoms): 137 s on 32 vCPUs (AMD EPYC).", "r²SCAN rough single points on the proposed forms in our DFT code, 8 runs (193 atoms): 222 to 376 s each on 16 vCPUs (AMD EPYC 9755, Intel Xeon 6975P-C).", "r²SCAN relaxation in our DFT code, 21 runs (193 atoms): 13 to 33 s each on one H100.", "relaxations with a learned potential, and not DFT, 6 runs (193 atoms): 6 to 11 s each on one shared H100.", "r²SCAN single point with a search for lower states in our DFT code, 4 runs (193 atoms): 19 to 23 s each on one H100.", "HSE06 relaxation in our DFT code (192 atoms): 211 s on 32 vCPUs (AMD EPYC).", "HSE06 single point with a search for lower states in our DFT code (192 atoms): 59 s on one H200.", "HSE06 relaxation in our DFT code, 10 runs (193 to 385 atoms): 24 to 146 s each on one H100.", "HSE06 single point with a search for lower states in our DFT code, 4 runs (193 atoms): 63 to 91 s each on one H100.", "HISS single point with a search for lower states in our DFT code, 4 runs (192 to 193 atoms): 78 to 112 s each on one H100.", "TASK single point with a search for lower states in our DFT code, 3 runs (193 atoms): 17 to 23 s each on one H100.", "TASK single point with a search for lower states in our DFT code (192 atoms): 144 s on 32 vCPUs (AMD EPYC)."]}